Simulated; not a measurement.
{"formula": "SrNiGe3", "space_group": "I4mm", "property": "electric field gradients and quadrupole couplings", "method": {"name": "r²SCAN", "program": "our DFT code", "known_error": "In our tests on 74 crystals, 83 quadrupole couplings of various elements lay typically 10% from the measured ones, and within 25% four times in five, though small ones can be far off."}, "notes": ["The gradients are for atoms at rest. Vzz is the tensor's principal value of largest size. A coupling is the size of eQVzz/h, for the isotope's tabulated quadrupole moment Q (Stone, IAEA, INDC(NDS)-0833, 2021). A site's number counts its element's sites in the structure's order.", "The gradient at Ni is less sure than the known error says. In our repeats of gradients over 0.3 × 10²¹ V/m² that passed our other checks, our DFT code's and VASP's sizes differed by over a quarter at 17 of 48 sites of Ni and 12 of 44 of Ir, against 4% of all others."], "caution": "Some of these results are doubtful; see the notes after them.", "values": {"sites": {"Sr": {"Vzz_1e21_V_per_m2": 1.38, "asymmetry": 0.0, "isotope": "87Sr", "quadrupole_coupling_size_MHz": 10.2, "highest_NQR_line_MHz": 1.69}, "Ni": {"Vzz_1e21_V_per_m2": -2.1, "asymmetry": 0.0, "isotope": "61Ni", "quadrupole_coupling_size_MHz": 8.23, "highest_NQR_line_MHz": 4.11}, "Ge1": {"Vzz_1e21_V_per_m2": -6.92, "asymmetry": 0.0, "Vzz_axis": "along c (towards a neighbouring Ni)", "isotope": "73Ge", "quadrupole_coupling_size_MHz": 32.8, "highest_NQR_line_MHz": 5.47}, "Ge2": {"Vzz_1e21_V_per_m2": 13.5, "asymmetry": 0.03, "Vzz_axis": "at right angles to c", "isotope": "73Ge", "quadrupole_coupling_size_MHz": 63.8, "highest_NQR_line_MHz": 10.6}}}, "structure": {"cell": {"a": 4.364, "c": 9.974}, "sites": [["Sr", "2a", 0, 0, 0], ["Ni", "2a", 0, 0, 0.3484], ["Ge", "2a", 0, 0, 0.586], ["Ge", "4b", 0, 0.5, 0.249]], "relaxed_in": "r²SCAN", "starting_structure": "a calculated one from the Open Quantum Materials Database"}, "ground_state": {"method": "r²SCAN", "program": "our DFT code", "energy_above_hull_meV_per_atom": 0, "magnetic_order": "none"}, "notes_on_the_results": {"notes": ["By Löwdin's projections, Ge1's p orbital along the axis of Vzz holds 1.00 electrons, and the two across it 0.88 each on average; Ge2's p orbital along the axis of Vzz holds 0.73 electrons, and the two across it 0.99 each on average. These counts move charge from anions to cations, so they compare only between sites with like neighbours, and to about 0.03 electron. They can explain a change of tens of percent in a gradient, but no smaller one.", "At Sr and Ni, a coarser mesh of k-points may change the gradient by up to a quarter, or by 0.04 × 10²¹ V/m² where it is small."]}, "run_times": {"this_property": ["Our DFT code, r²SCAN single point with electric field gradients, 2 runs (5 atoms): 29 s (2,025 k-points) and 45 s (4,500 k-points) on 4 vCPUs.", "Our DFT code, r²SCAN single point (5 atoms, 972 k-points): 18 s on 4 vCPUs (Intel Xeon).", "Together these used 6.1 vCPU-minutes."]}}